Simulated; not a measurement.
{"material": "Al0.67Sc0.33N with B on 8.33% of the cation sites, as a (0001) film at +3% biaxial strain", "series": ["Wurtzites with 4 B on cation sites, in a cell of 48 formula units, as a film at +3% strain: the host changes", "Al0.67Sc0.33N with 4 B on cation sites, in a cell of 48 formula units, as a film: the strain changes", "Al0.67Sc0.33N with 4 X on cation sites, in a cell of 48 formula units, as a film at +3% strain: the element X changes", "Al0.67Sc0.33N with n B on cation sites, in a cell of 48 formula units, as a film at +3% strain: the number n changes"], "method": "Plane-wave PAW DFT in our DFT code, with static nuclei, in a neutral periodic cell of 48 formula units, Al28Sc16B4N48. Structures were searched with the learned potential PET-MAD, which also proposed the steps, and relaxed on r²SCAN+rVV10's forces at the k-point (¼, ¼, ¼). Values in r²SCAN, PBEsol and LDA are each relaxed again in that functional, on its own lattice, and HSE06's are single points on the r²SCAN+rVV10 structures. Energies, gaps and charges are taken on four k-points that include Γ, after a search for lower electronic states, which also tries spin in the main method, and in the others if the gap is narrow. A gap is between the last filled and the first empty level there, a defect's included. The smooth cutoff is centred at 570 eV, or 510 eV in HSE06. The film is a bulk cell with no surfaces, whose plane is held at this strain from the same composition's stress-free wurtzite phase (positive is tensile). Its height is free. The cations are in one fixed quasi-random arrangement. Coordinations are Hoppe's effective ones, with their weighted bond lengths. The layered structure is the wurtzite's own cell, relaxed with each column's mean buckling held at zero, so it needn't be a minimum. Two cells' levels are lined up by the mean electrostatic potential at their N atoms. There is no vibrational, surface or interface energy.", "known_errors": ["The checks against measurements give mean differences, for r²SCAN+rVV10 unless another method is named. Our marks were set beforehand. A value's is in brackets, and changes between compositions or stresses have to be within 50% of their size, with 80% going the right way.", "The lattice constant a, against AlScN and GaScN films: 0.8% off on 13 values (mark 1%); the changes are 31% off; 9 of 9 go the right way. This met our marks.", "The ratio c/a, against AlScN, AlBN, GaScN and ZnMgO films: 0.9% off on 20 values (mark 1.5%); the changes are 33% off; 12 of 12 go the right way. This met our marks.", "The HSE06 gap, against AlScN, AlBN, AlYN and ZnMgO films: 12% off on 13 values (mark 10%); the changes are 39% off; 7 of 8 go the right way. This missed our marks.", "The dopant's share past which rock salt is lower than wurtzite, against where it first appears in films: 33% off on 4 values (mark 25%). This missed our marks. It's 49% against 35 to 40% in AlScN, 37% against 58% in ZnMgO, and 19% against 30% in AlCrN.", "Other dopants weren't checked, nor the effects of vacancies or strain.", "VASP's r²SCAN+rVV10 differs by 1% on 7 energies (of 339 meV per formula unit on average).", "In undoped crystals, on 33 energies (of 350 meV per formula unit on average), the differences from the RPA are 3% for r²SCAN+rVV10, 5% for r²SCAN, 9% for PBEsol, 6% for LDA and 4% for HSE06.", "A doped cell's stress-free phases are searched twice, the second time harder. So a lower form may remain.", "Another quasi-random arrangement of the dopants changed 36 energies between phases by 5% on average, and 27 meV per formula unit at most."], "energy_over_the_wurtzite_phase_meV_per_formula_unit": {"layered hexagonal (held flat)": {"r²SCAN+rVV10": 117.3, "r²SCAN": 125.0, "PBEsol": 92.7, "LDA": 79.8, "HSE06": 121.7, "methods_agree_on_the_sign": "yes"}}, "lowest_of_these": {"r²SCAN+rVV10": "wurtzite", "r²SCAN": "wurtzite", "PBEsol": "wurtzite", "LDA": "wurtzite", "HSE06": "wurtzite"}, "changes": {"from": "Al0.67Sc0.33N with B on 8.33% of the cation sites, as a (0001) film at 0% biaxial strain", "the layered hexagonal (held flat) phase's energy over the wurtzite phase's, in meV per formula unit": {"r²SCAN+rVV10": -74.5, "r²SCAN": -75.7, "PBEsol": -64.9, "LDA": -72.5, "HSE06": -70.9, "methods_agree_on_the_sign": "yes"}, "the wurtzite phase's gap, in eV": {"r²SCAN+rVV10": -0.32, "r²SCAN": -0.29, "PBEsol": -0.38, "LDA": -0.43, "HSE06": -0.33, "methods_agree_on_the_sign": "yes"}, "the wurtzite phase's last filled and first empty levels, in eV": {"HSE06": [0.23, -0.1]}}, "phases": {"wurtzite": {"search": "PET-MAD relaxed 17 starts, of which 17 kept this phase, and r²SCAN+rVV10 refined 1.", "r²SCAN+rVV10": {"a_A": 3.342, "c_A": 4.713, "c_over_a": 1.41, "mean_u": 0.4213, "least_and_most_buckling_of_a_column_A": [-0.08, 0.7], "volume_per_cation_site_A3": 22.8, "by_element": {"Al": {"coordination": 4.0, "bond_A": 1.924, "bader_charge_e": 2.49}, "Sc": {"coordination": 4.3, "bond_A": 2.122, "bader_charge_e": 1.9}, "B": {"coordination": 2.9, "bond_A": 1.519, "bader_charge_e": 2.24}, "N": {"coordination": 3.2, "bond_A": 1.867, "bader_charge_e": -2.27}}, "mean_stress_in_the_plane_GPa": 7.6}, "r²SCAN": {"a_A": 3.345, "c_A": 4.742}, "PBEsol": {"a_A": 3.35, "c_A": 4.653}, "LDA": {"a_A": 3.326, "c_A": 4.588}, "gap_eV": {"r²SCAN+rVV10": 2.46, "r²SCAN": 2.5, "PBEsol": 1.97, "LDA": 1.89, "HSE06": 3.31}}, "layered hexagonal (held flat)": {"r²SCAN+rVV10": {"a_A": 3.342, "c_A": 4.451, "c_over_a": 1.332, "mean_u": 0.5, "least_and_most_buckling_of_a_column_A": [0.0, 0.0], "volume_per_cation_site_A3": 21.53, "by_element": {"Al": {"coordination": 4.0, "bond_A": 1.936, "bader_charge_e": 2.51}, "Sc": {"coordination": 4.5, "bond_A": 2.099, "bader_charge_e": 1.88}, "B": {"coordination": 2.5, "bond_A": 1.459, "bader_charge_e": 2.23}, "N": {"coordination": 3.5, "bond_A": 1.874, "bader_charge_e": -2.27}}, "mean_stress_in_the_plane_GPa": -1.4}, "r²SCAN": {"a_A": 3.345, "c_A": 4.47}, "PBEsol": {"a_A": 3.35, "c_A": 4.416}, "LDA": {"a_A": 3.326, "c_A": 4.362}, "gap_eV": {"r²SCAN+rVV10": 2.01, "r²SCAN": 2.06, "PBEsol": 1.56, "LDA": 1.24, "HSE06": 2.84}, "last_filled_and_first_empty_levels'_shifts_from_the_wurtzite_phase_eV": {"HSE06": [0.52, 0.04]}}}, "r²SCAN+rVV10_structure_of_the_wurtzite_phase": {"cell_A": [[10.027, 0.0, 0.0], [0.0, 11.579, 0.0], [0.0, 0.0, 9.425]], "fractional_positions": {"Al": "0.0056 0.0089 0.0027; 0.1684 0.2481 0.0134; 0.9983 0.1618 0.2597; 0.9977 0.0108 0.5114; 0.1518 0.2607 0.4946; 0.9956 0.1884 0.7536; 0.1706 0.9355 0.2574; 0.9909 0.4944 0.5056; 0.0114 0.6709 0.7424; 0.1640 0.9255 0.7515; 0.3368 0.1728 0.2657; 0.5058 0.4073 0.2665; 0.5139 0.2483 0.5072; 0.3354 0.4980 0.0168; 0.5015 0.7442 0.9958; 0.5156 0.9191 0.2647; 0.5161 0.7429 0.5158; 0.5110 0.9080 0.7473; 0.8402 0.2379 0.0015; 0.6751 0.1593 0.2602; 0.6799 0.9958 0.5089; 0.8310 0.2571 0.5060; 0.6747 0.1633 0.7529; 0.8499 0.9139 0.2632; 0.6890 0.4933 0.5138; 0.8294 0.7474 0.5109; 0.6798 0.6492 0.7634; 0.8469 0.9193 0.7522", "Sc": "0.1490 0.4229 0.2265; 0.0042 0.4892 0.9408; 0.1619 0.7571 0.0145; 0.1547 0.7581 0.4661; 0.3421 0.0033 0.9903; 0.5097 0.2600 0.9952; 0.3424 0.0010 0.4934; 0.3231 0.1809 0.7334; 0.5035 0.4214 0.7339; 0.3487 0.6751 0.2444; 0.3278 0.4905 0.4752; 0.3222 0.6616 0.7343; 0.6779 0.9932 0.9953; 0.8238 0.4175 0.2186; 0.8426 0.7418 0.9919; 0.6743 0.6654 0.2438", "B": "0.1632 0.4228 0.7021; 0.9458 0.6478 0.2799; 0.7898 0.3872 0.7877; 0.6073 0.5212 0.0275", "N": "0.0022 0.0037 0.2064; 0.1651 0.2325 0.2163; 0.9909 0.1713 0.4620; 0.1423 0.4157 0.4442; 0.0023 0.0164 0.7092; 0.1428 0.2876 0.6981; 0.0068 0.1710 0.9531; 0.1790 0.4105 0.0006; 0.9720 0.5392 0.2026; 0.1856 0.7762 0.2334; 0.9732 0.6541 0.4392; 0.1552 0.9389 0.4576; 0.0438 0.5064 0.7040; 0.1560 0.7667 0.7002; 0.0080 0.6641 0.9366; 0.1614 0.9304 0.9544; 0.3492 0.0087 0.2326; 0.5075 0.2461 0.2227; 0.3333 0.1886 0.4751; 0.5260 0.4114 0.4714; 0.3407 0.9929 0.7188; 0.5164 0.2458 0.7144; 0.3288 0.1801 0.9541; 0.5060 0.4455 0.9584; 0.3462 0.4893 0.2308; 0.5167 0.7675 0.1991; 0.3473 0.6722 0.4771; 0.5252 0.9049 0.4687; 0.3024 0.4725 0.6996; 0.5203 0.7379 0.7169; 0.3384 0.6596 0.9777; 0.5086 0.8994 0.9463; 0.6801 0.9959 0.2212; 0.8367 0.2347 0.2015; 0.6730 0.1614 0.4640; 0.8347 0.4130 0.4449; 0.6779 0.9976 0.7134; 0.8226 0.2669 0.7097; 0.6796 0.1657 0.9523; 0.8288 0.3910 0.9360; 0.6392 0.4944 0.1775; 0.8615 0.7481 0.2194; 0.6729 0.6565 0.4683; 0.8430 0.9137 0.4676; 0.7075 0.4848 0.7144; 0.8364 0.7457 0.7153; 0.6535 0.6387 0.9710; 0.8574 0.9178 0.9520"}}, "run_times": ["one phase's search with PET-MAD, and its r²SCAN+rVV10 relaxations in our DFT code, 2 runs (96 atoms): 232 to 321 s each on 8 vCPUs (AMD EPYC).", "one phase's r²SCAN+rVV10 relaxations in our DFT code as a clamped film, with starts and steps from PET-MAD (96 atoms): 98 s on 8 vCPUs (AMD EPYC).", "one route's r²SCAN+rVV10 relaxations and elastic bands in our DFT code, with starts and steps from PET-MAD (96 atoms): 214 s on 8 vCPUs (AMD EPYC).", "r²SCAN+rVV10 single points in our DFT code, with a search for lower electronic states and Bader charges (96 atoms): 227 s on 16 vCPUs (Intel Xeon).", "the phases, bands and saddle relaxed again in r²SCAN, in our DFT code, with steps from PET-MAD (96 atoms): 103 s on 8 vCPUs (AMD EPYC).", "r²SCAN single points in our DFT code, with a search for lower electronic states (96 atoms): 174 s on 16 vCPUs (Intel Xeon).", "the phases, bands and saddle relaxed again in PBEsol, in our DFT code, with steps from PET-MAD (96 atoms): 156 s on 8 vCPUs (Intel Xeon).", "PBEsol single points in our DFT code, with a search for lower electronic states (96 atoms): 20 s on 16 vCPUs (Intel Xeon).", "the phases, bands and saddle relaxed again in LDA, in our DFT code, with steps from PET-MAD (96 atoms): 155 s on 8 vCPUs (Intel Xeon).", "LDA single points in our DFT code, with a search for lower electronic states (96 atoms): 18 s on 16 vCPUs (Intel Xeon).", "HSE06 single points in our DFT code, with a search for lower electronic states (96 atoms): 19 s on one H100."]}